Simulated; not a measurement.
{"defect": "a vacancy of O", "place": "1.7 Å into the amorphous Al₂O₃ from interface 1, monolayer WSe₂ under amorphous Al₂O₃", "stack": "amorphous Al₂O₃ on monolayer WSe₂", "series": ["the O vacancy in a stack of amorphous Al₂O₃ on monolayer WSe₂, by its depth at interface 1, monolayer WSe₂ under amorphous Al₂O₃"], "model": "The clean cell has 220 atoms and is 13.2 × 11.4 Å in the plane. It repeats 6 Å of monolayer WSe₂ and 13 Å of amorphous Al₂O₃, with no vacuum. The periodic stack alternates unstrained monolayer WSe₂ with amorphous Al₂O₃, whose outermost O atoms are 11 Å apart, across van der Waals gaps. The oxide's faces have 2.7 H atoms per nm², in six hydroxyl groups and one water molecule that is bound to Al. The oxide was melted and quenched alone, between flat walls, on the learned potential NEP89, and then annealed on the learned potential PET-MAD, while a restraint kept the film from polarising along the normal. This one was chosen from 8 that r²SCAN+rVV10 relaxed, by their energies, gaps, built-in fields and odd coordinations. r²SCAN+rVV10 aged it by keeping whichever of 126 local disturbances lowered it, and relaxed its atoms and its period. It is one model of many possible local structures.", "method": "Plane-wave PAW DFT in our DFT code, with waves that fade out about a cutoff of 510 eV and end at 561, the one k-point (¼, ¼, ¼) and 0.01 eV of Gaussian smearing. The meta-GGA r²SCAN and the screened hybrid HSE06 each relaxed all the atoms, at a fixed lattice. In this stack r²SCAN has rVV10 and HSE06 has D3(BJ), and the others have no dispersion. In the model that corrects for periodic images, the sheet has its bulk crystal's permittivities over one layer's spacing, and a further 0.6 Å of vacuum, with smoothed edges, parts it from the insulator on each side. That width was fitted to the far atoms' potentials in 58 charged states of such stacks with glasses, and in five with h-BN. The learned potential PET-MAD, which knows no charge, relaxed 56 starts near this site and proposed 20 forms. Rough neutral single points, and then the relaxed states' orbitals, suggested which charges could be stable with the Fermi level between about -1.6 and 3.1 eV on HSE06's scale below. No charge past ±4 was tried, nor past ±2 in a cell that differs from the clean one only by an O atom or an added H. r²SCAN relaxed the likeliest forms, and some that were built by rule, with the charge +2, +1 or 0. In each charge that it held, it also relaxed any new form among the lowest two that another learned potential found from those forms and 32 or more distortions. That search had two rounds, whose starts and forms are counted together, repeats included. The second had more and other distortions, and handed up to twice as many forms to r²SCAN. HSE06 relaxed the lowest of them and further starts, with the charge +2, +1 or 0. Each charge's lowest state was then solved again, in every functional, with a free spin and a search for lower electronic states. A charge counts only if it stays at the defect. Its periodic images are removed by this study's own solution of Komsa and Pasquarello's model, with a Gaussian charge and a fitted dipole between layers of calculated permittivity, lined up at the far atoms. As a check, HSE06 relaxed each state again in a cell of twice the area, without that search. A layer's band edges are calculated apart, in the same functional on a k-mesh, and lined up by the potential at its inner atoms. They are the bulk material's, and lack a thin layer's confinement, though a monolayer's are those of the lone sheet. A crystal's have r²SCAN's shift from spin–orbit coupling, which nothing else has, and a glass's lie in the tails of its bands. No energy has vibrations or temperature.", "known_errors": "Against 10 measured levels of dangling bonds at Si and SiC under SiO₂, HSE06 was 0.58 eV off on average (28% of the gap). That failed our check, as it did no better between like cases than predicting no change. On Si its +1/0 levels were on average 0.31 eV too low (28%), and its 0/−1 levels 0.13 eV too high (12%). On SiC those of a C adatom over a second-layer C, which may not be the measured centre, were 2.01 eV too high (62%). Against 46 measured levels of main-group defects in bulk crystals, placed in the middle of such stacks' channels, HSE06 gave a value for 43, and was 0.13 eV off on average (7% of the gap). That missed our marks, but beat predicting no change between like cases. Against 24 measured levels of transition metals placed likewise, HSE06 was 0.18 eV off on average (13% of the gap). That passed our check. Against 9 measured levels in insulators, which are less surely assigned, HSE06 gave a value for 7, and was 0.54 eV off on average (8% of the insulator's calculated gap), mostly too low. That missed our marks, but beat predicting no change between like cases. Against 36 measured valence offsets at insulators, HSE06 was 0.73 eV off on average (36% of their size), mostly too low. That missed our marks, but beat predicting no change between like cases. HSE06's isotropic hyperfine couplings were a median of 22% from 9 measured ones. That missed our marks, but beat predicting no change between like cases. A 4×4 k-mesh moved r²SCAN's formation energies of seven defects by up to 0.03 eV (about 1%) in a stack on Si that is 12 Å wide, and a Si vacancy's by 0.18 eV (about 5%) in one of 11 Å. The search for forms had one round unless the method says two, and it can miss a lower one, above all in a glass. After one round, a harder search put some charge over 0.1 eV lower in r²SCAN in 18 of 70 random defects, by 0.55 eV on average (19% of those formation energies) and up to 1.3. After two, a third round did so in 8 of 50 others, by 0.47 eV on average (23% of those formation energies) and up to 1.0. A state with fewer than two unpaired electrons had our DFT code's light search for lower electronic states, and its standard one lowered none of 180 such states. In 139 defects, VASP's r²SCAN levels on the same structures differed by 0.02 eV on average (0.8% of the first layer's HSE06 gap).", "notes": ["In charge +2 the atoms ended in different forms in HSE06 and r²SCAN, so part of their difference is one of structure.", "A cell of twice the area moves HSE06's energy of charge +2 by -0.19 eV, so the values aren't converged to better than that.", "No vacancy was annealed. An ionic glass can close up around an ionised one, so charge +2 may reach lower forms, which would raise its levels. In two bulk cells of amorphous IGZO, anneals gained 0.5 to 0.9 eV, though much of that may have been the glass's own ageing.", "The defect may have further levels in its own layer's wider gap, since a charge whose orbital lies in the bands of monolayer WSe₂ can't be kept on it here.", "At a level outside the gap of monolayer WSe₂, one of the two charges would in time give its carrier to those bands. It stays at the defect here, since this thin cell's gap is wider or its own atoms hold it."], "conventions": "Edges, levels and orbitals count from each functional's own valence edge of monolayer WSe₂, where that layer comes nearest to the defect. A formation energy has the Fermi level there, and exchanges atoms with O₂ molecules. Atoms keep their numbers in the clean stack. The near atoms' places count from the defect's centre, with z across the layers. Each is at its periodic image nearest that, so a bond may cross the cell's edge. An IAO charge is an atom's charge in our DFT code's intrinsic atomic orbitals. A distortion leaves out any shift of the whole sheet against the film.", "the_site_in_the_clean_stack_in_HSE06": {"atoms": [{"atom": "O147", "bonds_angstrom": ["Al 1.701", "Al 1.710", "Al 2.001"], "bond_angles_degrees": [97.1, 106.5, 142.9], "iao_charge": -0.91}], "distances_between_its_neighbours_angstrom": [2.78, 2.98, 3.23]}, "band_edges_eV": {"HSE06": {"monolayer WSe₂": {"valence": 0.0, "conduction": 1.75}, "amorphous Al₂O₃": {"valence": -2.39, "conduction": 3.05}}, "HISS": {"monolayer WSe₂": {"valence": 0.0, "conduction": 1.82}, "amorphous Al₂O₃": {"valence": -2.98, "conduction": 3.53}}, "TASK": {"monolayer WSe₂": {"valence": 0.0, "conduction": 1.49}, "amorphous Al₂O₃": {"valence": -1.87, "conduction": 4.25}}, "r²SCAN": {"monolayer WSe₂": {"valence": 0.0, "conduction": 1.41}, "amorphous Al₂O₃": {"valence": -1.73, "conduction": 2.57}}}, "lowest held charges as the Fermi level rises through the gap of monolayer WSe₂": {"HSE06": ["+2", "0"], "HISS": ["+2", "0"], "TASK": ["+2", "+1", "0"], "r²SCAN": ["0"]}, "charge_transition_levels": [{"charges": "+2/+1", "eV": {"HSE06": 0.37, "HISS": 0.52, "TASK": 0.13, "r²SCAN": 0.01}, "against monolayer WSe₂": {"in the gap": ["HSE06", "HISS", "TASK", "r²SCAN"]}, "in_HSE06": {"both_charges_can_be_the_lowest": false, "note": "The two charges differ in their bonds, so the distortion and any relaxation energy include that rebonding, which may have a barrier.", "from the edges of monolayer WSe₂, eV": {"over_valence": 0.37, "under_conduction": 1.38}, "from the edges of amorphous Al₂O₃, eV": {"over_valence": 2.75, "under_conduction": 2.68}, "eV in a cell of twice the area": 0.43}}, {"charges": "+2/0", "eV": {"HSE06": 0.14, "HISS": 0.23, "TASK": 0.26, "r²SCAN": -0.05}, "against monolayer WSe₂": {"in the gap": ["HSE06", "HISS", "TASK"], "under the valence edge": ["r²SCAN"]}, "in_HSE06": {"both_charges_can_be_the_lowest": true, "note": "The two charges differ in their bonds, so the distortion and any relaxation energy include that rebonding, which may have a barrier.", "from the edges of monolayer WSe₂, eV": {"over_valence": 0.14, "under_conduction": 1.61}, "from the edges of amorphous Al₂O₃, eV": {"over_valence": 2.53, "under_conduction": 2.91}, "eV in a cell of twice the area": 0.23}}, {"charges": "+1/0", "eV": {"HSE06": -0.08, "HISS": -0.06, "TASK": 0.39, "r²SCAN": -0.11}, "against monolayer WSe₂": {"under the valence edge": ["HSE06", "HISS", "r²SCAN"], "in the gap": ["TASK"]}, "in_HSE06": {"both_charges_can_be_the_lowest": false, "mass_weighted_distortion_angstrom_root_u": 7.1, "note": "The two charges differ in their bonds, so the distortion and any relaxation energy include that rebonding, which may have a barrier.", "from the edges of monolayer WSe₂, eV": {"over_valence": -0.08, "under_conduction": 1.83}, "from the edges of amorphous Al₂O₃, eV": {"over_valence": 2.31, "under_conduction": 3.13}, "at the fixed atoms of charge +1": {"vertical_level_eV": 1.63, "relaxation_energy_eV": 1.71}, "eV in a cell of twice the area": 0.04}}], "U = E(q+1) + E(q−1) − 2E(q), in eV, by q": {"+1": {"HSE06": -0.45, "HISS": -0.57, "TASK": 0.26, "r²SCAN": -0.11}}, "charge_states": [{"charge": "+2", "formation_energy_eV": {"HSE06": 5.13, "HISS": 5.12, "r²SCAN": 5.68}, "in_HSE06": {"net_spin_moment_mu_B": 0, "atoms": [{"atom": "Al106", "bonds_angstrom": {"O184": 1.788, "O116": 1.828, "O156": 1.865, "O191": 1.889}, "bond_angles_degrees": [82.6, 84.7, 89.1, 114.0, 117.1, 150.3], "iao_charge": 1.35, "iao_charge_in_the_clean_stack": 1.32}, {"atom": "Al98", "bonds_angstrom": {"O193": 1.702, "O128": 1.824, "O167": 1.826, "O176": 1.849, "O138": 1.959}, "iao_charge": 1.3, "iao_charge_in_the_clean_stack": 1.36}, {"atom": "Al92", "bonds_angstrom": {"O114": 1.678, "O208": 1.776, "O116": 1.836, "O115": 1.884}, "bond_angles_degrees": [90.1, 97.0, 105.5, 116.6, 119.3, 127.7], "iao_charge": 1.36, "iao_charge_in_the_clean_stack": 1.32}, {"atom": "Al73", "bonds_angstrom": {"O180": 1.695, "O157": 1.753, "O128": 1.792, "O176": 1.942}, "bond_angles_degrees": [79.7, 85.0, 102.6, 116.4, 136.5, 136.6], "iao_charge": 1.36, "iao_charge_in_the_clean_stack": 1.32}, {"atom": "O167", "bonds_angstrom": {"Al74": 1.787, "Al102": 1.823, "Al98": 1.826}, "bond_angles_degrees": [95.8, 103.3, 140.4], "iao_charge": -0.89, "iao_charge_in_the_clean_stack": -0.9}, {"atom": "Al104", "bonds_angstrom": {"O210": 1.757, "O209": 1.765, "O183": 1.802, "O201": 1.811}, "bond_angles_degrees": [83.9, 103.9, 105.4, 106.6, 117.4, 136.1], "iao_charge": 1.37, "iao_charge_in_the_clean_stack": 1.34}, {"atom": "O138", "bonds_angstrom": {"Al75": 1.84, "Al98": 1.959, "Al95": 1.985, "Al102": 2.023}, "bond_angles_degrees": [87.7, 87.9, 91.8, 96.7, 128.1, 135.2], "iao_charge": -0.89, "iao_charge_in_the_clean_stack": -0.87}, {"atom": "Al111", "bonds_angstrom": {"O137": 1.707, "O158": 1.731, "O141": 1.745, "O168": 1.83}, "bond_angles_degrees": [87.5, 100.0, 101.7, 114.5, 121.9, 128.5], "iao_charge": 1.37, "iao_charge_in_the_clean_stack": 1.34}], "distances_across_the_defect_angstrom": {"Al106–Al92": 3.39, "Al98–Al92": 4.04, "Al106–Al98": 4.29}, "new_bonds_angstrom": {"Al51–O175": 1.98, "Al98–O138": 1.96, "Al98–O167": 1.83, "Al106–O156": 1.87}, "broken_bonds_angstrom": {"Al73–O167": 2.83, "Al104–O138": 2.81, "Al111–O183": 2.62}, "largest_move_of_a_host_atom_angstrom": {"within 5 Å": 1.3, "beyond": 0.83}, "included_correction_for_periodic_images_eV": 0.52, "near_atoms_angstrom": {"O116": [0.47, -1.56, -0.25], "Al106": [1.74, -0.27, 0.03], "Al92": [-1.27, -1.83, 0.28], "O114": [-2.57, -0.79, 0.09], "O156": [2.22, 1.52, 0.21], "O193": [-1.34, 0.46, 2.51], "O208": [-0.72, -2.12, 1.94], "Al98": [-1.53, 1.95, 1.69], "O176": [0.05, 2.76, 1.2], "O191": [2.25, -1.35, 1.5], "O128": [-2.09, 2.19, -0.03], "Al78": [1.37, -2.8, 0.89], "Al94": [-0.5, -0.9, 3.32], "O184": [3.4, -0.63, -0.52], "O174": [1.15, -0.2, 3.51], "Se30": [1.6, -0.05, -3.34], "Se18": [-1.71, -0.06, -3.37], "Al73": [-1.07, 3.67, -0.1], "O115": [-2.15, -3.4, -0.25], "O157": [0.51, 4.1, -0.7], "Al75": [-3.79, 1.96, 0.34], "O138": [-3.44, 1.88, 2.14], "Al95": [-3.01, 0.44, 3.44], "O167": [-1.6, 3.49, 2.67], "Al74": [0.13, 3.49, 3.13], "O180": [-2.23, 4.91, -0.06], "O158": [-2.18, -3.62, 3.78], "Al102": [-3.25, 3.42, 3.44], "O201": [-4.77, 3.4, 0.22], "O137": [-3.3, -4.82, 1.68], "O183": [-4.35, 4.4, 2.38], "Al111": [-3.34, -4.84, 3.38], "Al104": [-5.74, 3.44, 1.75], "O209": [-6.58, 1.96, 2.21], "O168": [-2.68, 5.19, 4.36], "O210": [6.19, 4.64, 1.5], "O141": [-4.74, -4.87, 4.43]}}, "change of HSE06's formation energy in a cell of twice the area, eV": -0.19, "higher_forms_without_the_electronic_search": {"HSE06": [{"eV_higher": 0.08, "net_spin_moment_mu_B": 0, "new_bonds_angstrom": {"Al77–O186": 2.18, "Al88–O153": 2.07, "Al98–O114": 1.93, "Al106–O156": 1.84}, "broken_bonds_angstrom": {"Al95–O138": 2.55, "Al109–O191": 2.37}}], "r²SCAN": [{"eV_higher": 0.04, "net_spin_moment_mu_B": 0, "new_bonds_angstrom": {"Al51–O175": 2.02, "Al98–O138": 1.96, "Al98–O167": 1.83, "Al106–O156": 1.88}, "broken_bonds_angstrom": {"Al73–O167": 2.83, "Al104–O138": 2.81, "Al111–O183": 2.58}}, {"eV_higher": 0.08, "net_spin_moment_mu_B": 0, "new_bonds_angstrom": {"Se30–Al106": 2.58, "Al77–O186": 2.19, "Al88–O153": 2.18, "Al98–O114": 1.94, "Al106–O156": 1.85}, "broken_bonds_angstrom": {"Al49–O164": 2.48, "Al95–O138": 2.55, "Al106–O191": 2.84}}]}}, {"charge": "+1", "formation_energy_eV": {"HSE06": 5.49, "HISS": 5.64, "r²SCAN": 5.69}, "in_HSE06": {"net_spin_moment_mu_B": 1, "atoms": [{"atom": "Al106", "bonds_angstrom": {"O184": 1.823, "O116": 1.946, "O191": 1.959, "O156": 2.019}, "bond_angles_degrees": [78.7, 80.3, 83.1, 108.1, 113.9, 163.9], "iao_charge": 1.09, "iao_charge_in_the_clean_stack": 1.32}, {"atom": "Al98", "bonds_angstrom": {"O193": 1.729, "O128": 1.773, "O176": 1.847, "O114": 2.146}, "bond_angles_degrees": [87.7, 88.3, 89.6, 97.3, 116.8, 175.1], "iao_charge": 1.13, "iao_charge_in_the_clean_stack": 1.36}, {"atom": "Al92", "bonds_angstrom": {"O114": 1.733, "O208": 1.759, "O116": 1.789, "O115": 1.837}, "bond_angles_degrees": [96.7, 103.2, 105.0, 109.7, 117.6, 123.3], "iao_charge": 1.33, "iao_charge_in_the_clean_stack": 1.32}], "distances_across_the_defect_angstrom": {"Al98–Al92": 3.01, "Al106–Al98": 3.02, "Al106–Al92": 3.25}, "new_bonds_angstrom": {"Al98–O114": 2.15, "Al106–O156": 2.02}, "largest_move_of_a_host_atom_angstrom": {"within 5 Å": 0.58, "beyond": 0.47}, "hirshfeld_spins": {"Al98": 0.3, "Al106": 0.3, "O116": 0.08, "O156": 0.05}, "hyperfine_couplings_MHz": [{"atom": "Al106", "isotope": "Al-27", "isotropic": 447.1, "principal_values": [425.3, 427.4, 488.4]}, {"atom": "Al98", "isotope": "Al-27", "isotropic": 343.8, "principal_values": [318.9, 319.8, 392.7]}, {"atom": "O116", "isotope": "O-17", "isotropic": -63.8, "principal_values": [-88.3, -51.8, -51.2]}, {"atom": "O156", "isotope": "O-17", "isotropic": -43.7, "principal_values": [-59.8, -35.9, -35.4]}], "localised_orbitals": [{"eV": -1.19, "spin": "up", "filling": 1.0, "share_on_the_near_atoms": 0.39, "largest_shares": {"Al98": 0.11, "Al106": 0.11, "O116": 0.04, "W9": 0.04}}, {"eV": 1.39, "spin": "down", "filling": 0.0, "share_on_the_near_atoms": 0.84, "largest_shares": {"Al106": 0.27, "Al98": 0.23, "O116": 0.09, "O156": 0.06}}], "included_correction_for_periodic_images_eV": 0.15, "near_atoms_angstrom": {"Al106": [1.6, -0.24, 0.05], "Al98": [-1.0, 1.05, 0.87], "O116": [0.51, -1.81, -0.3], "Al92": [-1.2, -1.89, 0.24], "O114": [-2.28, -0.53, 0.17], "O176": [0.12, 2.44, 1.32], "O156": [2.3, 1.65, 0.18], "O193": [-1.4, 0.56, 2.48], "O208": [-0.87, -2.12, 1.95], "O191": [2.25, -1.42, 1.48], "O128": [-2.1, 2.2, 0.09], "Al78": [1.4, -2.91, 0.87], "O184": [3.3, -0.59, -0.52], "Al94": [-0.6, -0.89, 3.3], "O174": [1.09, -0.26, 3.47], "Se30": [1.66, -0.08, -3.32], "Se18": [-1.64, -0.08, -3.34], "O115": [-2.23, -3.27, -0.39]}}, "change of HSE06's formation energy in a cell of twice the area, eV": -0.12}, {"charge": "0", "formation_energy_eV": {"HSE06": 5.41, "HISS": 5.58, "r²SCAN": 5.58}, "in_HSE06": {"net_spin_moment_mu_B": 0, "atoms": [{"atom": "Al106", "bonds_angstrom": {"O184": 1.819, "O116": 1.875, "O191": 2.026, "Al98": 2.618}, "bond_angles_degrees": [77.0, 84.0, 103.6, 113.5, 114.3, 141.7], "iao_charge": 0.85, "iao_charge_in_the_clean_stack": 1.32}, {"atom": "Al98", "bonds_angstrom": {"O193": 1.762, "O176": 1.788, "O128": 1.839, "Al106": 2.618}, "bond_angles_degrees": [90.0, 103.1, 103.5, 103.8, 110.5, 138.7], "iao_charge": 0.97, "iao_charge_in_the_clean_stack": 1.36}, {"atom": "Al92", "bonds_angstrom": {"O114": 1.698, "O208": 1.778, "O116": 1.802, "O115": 1.85}, "bond_angles_degrees": [94.0, 97.4, 109.5, 112.5, 112.7, 131.0], "iao_charge": 1.33, "iao_charge_in_the_clean_stack": 1.32}], "distances_across_the_defect_angstrom": {"Al106–Al98": 2.62, "Al106–Al92": 3.05, "Al98–Al92": 3.29}, "new_bonds_angstrom": {"Al98–Al106": 2.62}, "largest_move_of_a_host_atom_angstrom": {"within 5 Å": 0.42, "beyond": 0.34}, "localised_orbitals": [{"eV": -1.04, "spin": "both", "filling": 1.0, "share_on_the_near_atoms": 0.54, "largest_shares": {"Al106": 0.18, "Al98": 0.15, "O156": 0.05, "W23": 0.03}}], "included_correction_for_periodic_images_eV": 0.0, "near_atoms_angstrom": {"Al106": [1.36, -0.46, 0.0], "Al98": [-0.57, 1.11, 0.81], "O116": [0.49, -2.08, -0.35], "Al92": [-1.23, -2.06, 0.21], "O114": [-2.45, -0.89, 0.01], "O193": [-1.27, 0.52, 2.31], "O128": [-1.91, 2.14, 0.08], "O176": [0.29, 2.6, 1.32], "O208": [-0.8, -2.19, 1.93], "O191": [2.24, -1.5, 1.5], "O184": [3.12, -0.44, -0.47], "Al94": [-0.5, -0.9, 3.21], "Al78": [1.45, -3.01, 0.84], "O156": [2.7, 2.27, 0.15], "Se30": [1.39, -0.14, -3.29], "O174": [1.15, -0.23, 3.48], "Se18": [-1.91, -0.14, -3.31], "O115": [-2.19, -3.52, -0.4]}}, "change of HSE06's formation energy in a cell of twice the area, eV": -0.01, "higher_forms_without_the_electronic_search": {"r²SCAN": [{"eV_higher": 0.3, "net_spin_moment_mu_B": 0, "new_bonds_angstrom": {"Al51–O175": 1.92, "Al78–O192": 1.89, "Al85–O114": 1.95, "Al92–O170": 1.95, "Al98–Al106": 2.59}, "broken_bonds_angstrom": {"Al49–O192": 2.99, "Al51–O172": 2.4, "Al93–O205": 2.49, "Al96–O170": 2.84, "Al107–O164": 2.45}}]}}], "to_add_to_HSE06's_formation_energies_eV": {"with O from amorphous Al₂O₃ that is in equilibrium with the element Al": -5.04}, "agreement_of_the_functionals": {"formation_energies_of_one_sign": "3 of 3"}, "run_times": ["r²SCAN relaxation in our DFT code (220 atoms): 133 s on 16 vCPUs (AMD EPYC).", "search of the defect's forms with the learned potential PET-MAD, 2 runs (219 atoms): 217 to 264 s each on 16 vCPUs (AMD EPYC, Intel Xeon).", "r²SCAN single point with a search for lower states in our DFT code (220 atoms): 331 s on 16 vCPUs (AMD EPYC).", "r²SCAN rough single points on the proposed forms in our DFT code, 6 runs (219 atoms): 57 to 125 s each on 16 vCPUs (AMD EPYC 9755, Intel Xeon 6975P-C).", "r²SCAN relaxation in our DFT code, 19 runs (219 to 220 atoms): 16 to 32 s each on one H100.", "relaxations with a learned potential, and not DFT, 6 runs (219 atoms): 10 to 20 s each on one shared H100.", "r²SCAN single point with a search for lower states in our DFT code, 3 runs (219 atoms): 15 to 20 s each on one H100.", "HSE06 relaxation in our DFT code, 2 runs (220 to 440 atoms): 34 to 50 s each on one H200.", "HSE06 single point with a search for lower states in our DFT code (220 atoms): 45 s on one H200.", "HSE06 relaxation in our DFT code, 7 runs (219 to 439 atoms): 20 to 120 s each on one H100.", "HSE06 single point with a search for lower states in our DFT code, 4 runs (219 atoms): 40 to 49 s each on one H100.", "HISS single point with a search for lower states in our DFT code, 4 runs (219 to 220 atoms): 61 to 72 s each on one H100.", "TASK single point with a search for lower states in our DFT code, 3 runs (219 atoms): 15 to 20 s each on one H100.", "TASK single point with a search for lower states in our DFT code (220 atoms): 304 s on 16 vCPUs (AMD EPYC)."]}